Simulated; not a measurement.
{"formula": "Co2S3", "space_group": "Pbcn", "property": "orbital make-up of the electronic states", "method": {"name": "r²SCAN, with Löwdin's projections of the states", "program": "our DFT code", "known_error": "In our tests on 61 crystals, our DFT code and VASP agreed within 0.05 eV on a centre and 1 point on a share nine times in ten, but another choice of orbitals often changes a share by 10 to 60% of itself, and typically moves a centre by 0.1 eV, or by 0.3 for an early metal's d and 0.7 for a metal's p."}, "notes": ["Our DFT code projects the states on free atoms' orbitals, made orthogonal by Löwdin's method, and our own script averages over energy, so counts and shares are approximate.", "A shell's centre is the mean energy of the middle 80% of its filled states, over all its element's atoms, and its marks are the means around their 10% and 90% points. Its count includes its share of the bonds, so a formally empty shell has one too.", "Energies are from the valence-band top, and states are counted down to −12 eV, or −17 for S 3p. A shell may have gaps between its marks, so its centre is a mean and needn't be a level. Weight in a distant band can pull a mark far out, and the centre too.", "The shares of the highest filled and the lowest empty state are means over any states that are degenerate with them. Those within 0.3 eV can differ, since a flatter band nearby can outweigh that state.", "The rest of the states lies in shells that aren't named, such as most elements' outer s, or in no orbital, as between the atoms. Most metals' empty p shells aren't projected on, so their neighbours' counts and shares take in part of that weight."], "caution": "The crystal's structure or ground state is in some doubt; see the notes after the results.", "structure": {"cell": {"a": 8.127, "b": 5.704, "c": 5.83}, "sites": [["Co", "8d", 0.1052, 0.2487, 0.0342], ["S", "4c", 0, 0.5482, 0.25], ["S", "8d", 0.1524, 0.1099, 0.3967]], "relaxed_in": "r²SCAN", "starting_structure": "a calculated one from the Open Quantum Materials Database"}, "values": {"filled_shells": {"Co 3d": {"electrons_per_atom": 7.7, "centre_eV": -2.42, "lower_mark_eV": -5.1, "upper_mark_eV": -1.2}, "S 3p": {"electrons_per_atom": 4.5, "centre_eV": -4.64, "lower_mark_eV": -7.3, "upper_mark_eV": -1.6}}, "shares_within_0.3_eV_of_the_valence_band_top_percent": {"S 3p": 65, "Co 3d": 30, "the rest": 5}, "shares_within_0.3_eV_of_the_conduction_band_bottom_percent": {"Co 3d": 71, "S 3p": 21, "the rest": 8}, "shares_of_the_highest_filled_state_percent": {"S 3p": 74, "Co 3d": 22, "the rest": 4}, "shares_of_the_lowest_empty_state_percent": {"Co 3d": 83, "S 3p": 6, "the rest": 11}}, "ground_state": {"method": "r²SCAN", "program": "our DFT code", "energy_above_hull_meV_per_atom": 46, "magnetic_order": "none"}, "notes_on_the_results": {"notes": ["The remaining notes are on the crystal's structure and ground state.", "Another structure of this formula, one from the Materials Project in space group R-3c, lies 22 meV per atom below the crystal.", "In r²SCAN, a gap as narrow as this crystal's is often half the real one, or less."]}, "run_times": {"this_property": ["Our DFT code, r²SCAN single point with density of states (20 atoms, 180 k-points, 700-point k-mesh for the density of states): 41 s on 16 vCPUs (AMD EPYC)."]}}